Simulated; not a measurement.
{"formula": "BaNiRuO6", "space_group": "C2", "property": "electronic permittivity and Born charges", "method": {"name": "HSE06 perturbation theory, with the ions held, on the structure from r²SCAN+U (U = 2.4 eV on Ni), in its magnetic order", "program": "dft", "known_error": "In our tests of HSE06 on 15 magnetic insulators, beside four in which it gave no value or didn't finish, the electronic permittivity was typically 6% from the measured one, and no crystal's mean error was much over 10%, except in two compounds of Eu, whose values were 20 and 51% too high, but no tested crystal had a moment on a 4d or 5d metal."}, "notes": ["The indices and the reflectance, at normal incidence, hold well below the gap and above the vibrations, and the polarisability is by Clausius and Mossotti's relation. A single permittivity is a mean over directions, and the single index and the reflectance follow from the mean electronic permittivity. The principal indices are listed lowest first, and the birefringence is their spread.", "Tensors have x along a and y in the plane of a and b, and a Born tensor is that of the atom at its site's listed position, with a row for each direction of the field. An element's sites are numbered in the structure's order.", "The remaining notes are on the crystal's structure and ground state.", "r²SCAN+U can choose the wrong magnetic order, or give one to a crystal that really has none."], "caution": "Some of these results are doubtful; see the notes after them.", "values": {"electronic_permittivity": 6.51, "refractive_index": 2.55, "principal_refractive_indices": [2.004, 2.612, 2.945], "birefringence": 0.941, "reflectance_below_the_gap": 0.191, "electronic_polarisability_Å3_per_formula_unit": 19.7, "electronic_permittivity_tensor": [[8.67, 0, 0.19], [0, 6.83, 0], [0.19, 0, 4.02]], "born_charges_e": [{"site": "Ba", "mean": 3.06, "tensor": [[2.55, 0, 0.16], [0, 2.7, 0], [0.03, 0, 3.94]]}, {"site": "Ni", "mean": 3.05, "tensor": [[4.96, 0, 0.06], [0, 3.6, 0], [0.23, 0, 0.59]]}, {"site": "Ru", "mean": 6.42, "tensor": [[8.27, 0, -0.15], [0, 6.96, 0], [0.22, 0, 4.02]]}, {"site": "O1", "mean": -1.96, "tensor": [[-0.98, 1.12, 0.3], [0.6, -3.39, -1.04], [0.58, -0.55, -1.5]]}, {"site": "O2", "mean": -2.08, "tensor": [[-2.99, -1.49, 0.37], [-0.43, -1.88, 1.02], [-0.07, 0.66, -1.37]]}, {"site": "O3", "mean": -2.23, "tensor": [[-3.92, 1.11, -0.7], [0.73, -1.36, 0.11], [-0.75, -0.14, -1.4]]}]}, "structure": {"cell": {"a": 5.057, "b": 9.005, "c": 5.593, "beta": 91.35}, "sites": [["Ba", "2a", 0, 0, 0], ["Ni", "2b", 0, 0.3343, 0.5], ["Ru", "2b", 0, 0.6676, 0.5], ["O", "4c", 0.099, 0.5127, 0.3059], ["O", "4c", 0.201, 0.8077, 0.3139], ["O", "4c", 0.2096, 0.207, 0.3013]], "relaxed_in": "r²SCAN+U (U = 2.4 eV on Ni)", "starting_structure": "a calculated one from the Alexandria database"}, "ground_state": {"method": "r²SCAN+U", "program": "dft", "energy_above_hull_meV_per_atom": 85, "magnetic_order": "antiferromagnetic"}, "notes_on_the_results": {"notes": ["Where the gap without exact exchange is narrow or closed, as it is here, HSE06's electronic permittivity can be far off.", "The structure's stability wasn't tested in HSE06. In r²SCAN+U a vibration at Γ is imaginary, at 82i cm⁻¹.", "The remaining notes are on the crystal's structure and ground state.", "The crystal has moments on Ru, which has no U, and in our tests on such compounds the gap in r²SCAN+U was typically a third of HSE06's.", "The ground state leaves out spin–orbit coupling, which is strong on Ru, and can change or remove the moments, and with them the order and any gap."]}, "run_times": {"this_property": ["HSE06 single point (18 atoms, 36 k-points, spin-polarised): 4.9 min on 16 vCPUs (AMD EPYC).", "HSE06 DFPT permittivity and Born charges with their ground state (18 atoms, 36 k-points, further k-points of its own for the field's response, spin-polarised): 20 min on 32 vCPUs (Intel Xeon).", "Together these used 12 vCPU-hours."]}}